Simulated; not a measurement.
{"formula": "YNi4Zn2", "space_group": "I4/mmm", "property": "electric field gradients and quadrupole couplings", "method": {"name": "r²SCAN", "program": "our DFT code", "known_error": "In our tests on 74 crystals, 83 quadrupole couplings of various elements lay typically 10% from the measured ones, and within 25% four times in five, though small ones can be far off."}, "notes": ["The gradients are for atoms at rest. Vzz is the tensor's principal value of largest size. A coupling is the size of eQVzz/h, for the isotope's tabulated quadrupole moment Q (Stone, IAEA, INDC(NDS)-0833, 2021).", "The gradient at Ni is less sure than the known error says. In our repeats of gradients over 0.3 × 10²¹ V/m² that passed our other checks, our DFT code's and VASP's sizes differed by over a quarter at 17 of 48 sites of Ni and 12 of 44 of Ir, against 4% of all others."], "caution": "Some of these results are doubtful; see the notes after them.", "structure": {"cell": {"a": 6.189, "c": 4.918}, "sites": [["Y", "2a", 0, 0, 0], ["Ni", "8h", 0.3081, 0.3081, 0], ["Zn", "4d", 0, 0.5, 0.25]], "relaxed_in": "r²SCAN", "starting_structure": "a calculated one from the Alexandria database"}, "values": {"sites": {"Y": {"Vzz_1e21_V_per_m2": -4.7, "asymmetry": 0.0}, "Ni": {"Vzz_1e21_V_per_m2": 3.35, "asymmetry": 0.4, "isotope": "61Ni", "quadrupole_coupling_size_MHz": 13.1, "highest_NQR_line_MHz": 6.74}, "Zn": {"Vzz_1e21_V_per_m2": 0.07, "asymmetry": 0.0, "Vzz_axis": "along c (towards a neighbouring Zn)", "isotope": "67Zn", "quadrupole_coupling_size_MHz": 0.204, "highest_NQR_line_MHz": 0.061}}}, "ground_state": {"method": "r²SCAN", "program": "our DFT code", "energy_above_hull_meV_per_atom": 100, "magnetic_order": "none"}, "notes_on_the_results": {"notes": ["At Zn, a coarser mesh of k-points changes the gradient by 23%.", "At Y and Ni, a coarser mesh of k-points may change the gradient by up to a quarter, or by 0.04 × 10²¹ V/m² where it is small."]}, "run_times": {"this_property": ["Our DFT code, r²SCAN single point with electric field gradients (7 atoms, 17×17×17 k-mesh): 15 s on 16 vCPUs (Intel Xeon).", "Our DFT code, r²SCAN single point with electric field gradients (7 atoms, 13×13×13 k-mesh): 38 s on 4 vCPUs (Intel Xeon).", "Together these used 6.5 vCPU-minutes."]}}